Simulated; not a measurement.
{"formula": "C4H7NO6", "space_group": "P2_1/c", "property": "refractive index and optical absorption", "method": {"name": "r²SCAN+rVV10 by independent particles, moved to HSE06's gap, without excitons, local fields, phonons or spin–orbit coupling", "program": "dft", "known_error": "In our tests on three crystals of molecules or rare-gas atoms the refractive index was 6 to 9% too high, partly because their relaxed cells are denser than the measured ones."}, "notes": ["Local fields, which are strong in a molecule or a molecular ion, would lower the index most along its bonds, and can halve the birefringence, though they hardly changed a carbonate's.", "The onsets rest on HSE06's gap, which is too narrow in such crystals, and leave out excitons, which lower a real edge and so take back much of that error, or reverse it. In our two tests, that gap lay 0.3 and 0.4 eV above the measured edge of absorption.", "Coordinates of k are in the reciprocal axes of the conventional cell.", "The remaining notes are on the crystal's structure and ground state.", "In a crystal of molecules, the gap in r²SCAN+rVV10 was typically 35 to 45% narrower than by G₀W₀ in our tests."], "caution": "Some of these results are doubtful; see the notes after them.", "values": {"refractive_index_at_long_wavelengths": 1.59, "electronic_permittivity": 2.51, "refractive_index_at_589_nm": 1.6, "refractive_index_at_589_nm_by_polarisation": {"at 5° from c": 1.46, "along b": 1.63, "nearly perpendicular to the bc plane": 1.7}, "birefringence_at_long_wavelengths": 0.234, "birefringence_at_589_nm": 0.246, "abbe_number": 58, "onset_of_direct_absorption_at_1_per_μm_eV": 5.34, "onset_above_band_gap_eV": 0.28, "onset_of_direct_absorption_at_10_per_μm_eV": 6.45, "direct_absorption_at_589_nm_per_μm": 0, "efficiency_of_an_ideal_solar_cell_0.5_μm_thick_by_direct_absorption_percent": 0.0}, "structure": {"cell": {"a": 10.313, "b": 5.608, "c": 11.395, "beta": 111.57}, "sites": [["C", "4e", -0.0006, 0.1935, 0.1203], ["C", "4e", 0.1295, 0.1584, 0.6748], ["C", "4e", 0.4245, 0.0109, 0.098], ["C", "4e", 0.4938, 0.2407, 0.6203], ["H", "4e", 0.1066, -0.028, 0.6843], ["H", "4e", 0.1891, 0.7031, 0.4972], ["H", "4e", 0.1874, 0.1718, 0.6119], ["H", "4e", 0.1726, 0.2193, 0.8643], ["H", "4e", 0.2333, 0.065, 0.2958], ["H", "4e", 0.316, 0.1765, 0.83], ["H", "4e", 0.4456, 0.5957, 0.0986], ["O", "4e", 0.0011, 0.0192, 0.8561], ["O", "4e", 0.1079, 0.685, 0.9541], ["O", "4e", 0.2951, 0.0019, 0.0563], ["O", "4e", 0.38, 0.7166, 0.8332], ["O", "4e", 0.4007, 0.0713, 0.5817], ["O", "4e", 0.4922, 0.1632, 0.8768], ["N", "4e", 0.2175, 0.2546, 0.7993]], "relaxed_in": "r²SCAN+rVV10", "starting_structure": "a measured one from the Crystallography Open Database"}, "ground_state": {"method": "r²SCAN+rVV10", "program": "dft", "energy_above_hull_meV_per_atom": 100, "magnetic_order": "none"}, "notes_on_the_results": {"notes": ["Every transition is moved up by 1.38 eV, which makes the least direct gap 5.27 eV, as in HSE06. The band gap in HSE06 is 5.06 eV, and without phonons nothing is absorbed between the two.", "The transition across r²SCAN+rVV10's least direct gap, at a point near k = (0.5, 0.19, 0), is forbidden or nearly so: its Kane energy 2|p|²/m is under 0.01 eV. The first transition at that point whose mean Kane energy is 1 eV or more lies 1.74 eV higher.", "Some polarisation reaches 1 per μm at 5.31 eV, but from 5.47 to 5.63 eV none does, and only at 6.43 eV do they all. The first polarisation lies at 27° from a and the last along b, 90° apart. In between, the strongest absorption falls back to 0.28 per μm, at 5.57 eV.", "Up to 12 eV, the mean ε₂, smoothed by 0.1 eV, has peaks of 1.5 at 7.3 eV, 1.3 at 8.4 eV and 2.4 at 10.5 eV.", "A weaker band lies below the main absorption, and the onset at 1 per μm may be either's.", "The remaining notes are on the crystal's structure and ground state.", "Its volume ends 7% smaller than in the measured structure from which it began. The calculation leaves out thermal and zero-point expansion."]}, "run_times": {"this_property": ["HSE06 single point with band energies (72 atoms, 12 k-points, bands at 8 k-points): 64 s on 16 vCPUs (Intel Xeon).", "r²SCAN+rVV10 single point with independent-particle optics (72 atoms, 32 k-points, 16-point k-mesh for the optics, 287 bands, k·p interpolation between the k-points): 1.7 min on 16 vCPUs (Intel Xeon).", "r²SCAN+rVV10 single point with independent-particle optics (72 atoms, 32 k-points, 1 k-point for the optics, 104 empty bands): 49 s on 16 vCPUs (Intel Xeon).", "Together these used 57 vCPU-minutes."]}}